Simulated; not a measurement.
{"formula": "RbMg(CO3)F", "space_group": "P-62m", "property": "piezoelectric response", "method": {"name": "r²SCAN, from the Berry phases and stresses of strained cells, the Born charges and the vibrations at Γ, at 0 K", "program": "dft", "known_error": "In our tests of r²SCAN on three crystals like wurtzite, d₃₃ was 2 to 20% from the measured one, and a soft crystal's coefficients, or those whose electrons' and atoms' parts largely cancel, can be much further off."}, "notes": ["The coefficients are the independent ones of one domain, in Voigt's notation, with x along a and y in the plane of a and b. e is for a held strain, and d for a free crystal. Both change sign in the inverted crystal.", "The remaining notes are on the crystal's structure and ground state.", "The gap in r²SCAN is typically 20 to 30% too narrow, by our tests."], "caution": "Some of these results are doubtful; see the notes after them.", "structure": {"cell": {"a": 9.017, "c": 3.934}, "sites": [["Rb", "3f", 0.3846, 0, 0], ["Mg", "3g", 0.7211, 0, 0.5], ["C", "1b", 0, 0, 0.5], ["C", "2d", "1/3", "2/3", 0.5], ["O", "3g", 0.1425, 0, 0.5], ["O", "6k", 0.2012, 0.6849, 0.5], ["F", "3f", 0.7233, 0, 0]], "relaxed_in": "r²SCAN", "starting_structure": "a measured one from the Crystallography Open Database"}, "values": {"largest_longitudinal_e_C_per_m2": 0.09, "largest_longitudinal_d_pC_per_N": 1.2, "largest_shear_d_pC_per_N": 2.4, "size_of_hydrostatic_d_pC_per_N": 0.0, "largest_longitudinal_g_mV_m_per_N": 18.6, "largest_thickness_coupling_k2_percent": 0.1, "largest_shear_thickness_coupling_k2_percent": 0.3, "largest_clamped_film_e31f_C_per_m2": 0.13, "largest_harvesting_figure_GPa": 0.28, "e_C_per_m2": {"e11": 0.09}, "d_pC_per_N": {"d11": 1.2}, "elastic_constants_GPa": {"C11": 140, "C12": 63.0, "C13": 33.3, "C33": 110, "C44": 20.2}}, "ground_state": {"method": "r²SCAN", "program": "dft", "energy_above_hull_meV_per_atom": 0, "magnetic_order": "none"}, "notes_on_the_results": {"notes": ["The longitudinal e is largest in size along a, at +0.09 C/m². Of that, 0.00 comes from the electrons with the atoms held, and +0.09 from the atoms' shifts, to which the vibration at 351 cm⁻¹ (74% Mg and 23% O, by kinetic energy) gives +0.24.", "A plate's most nearly longitudinal thickness vibration has a coupling k² of up to 0.1%, with the plate's normal along a. Along it, the static permittivity with the cell held is 7.1, and the stiffness against stretching is 140 GPa. A shear thickness vibration's k² is up to 0.3%, with the normal along the lattice's [1 −1 0]. Its motion is along (x, y, z) = (0.50, 0.87, 0.00), with an e of 0.09 C/m² in size and a stiffness at zero field of 38.7 GPa. The static permittivity along that normal is 7.1.", "In a film that its substrate holds in the plane, the transverse coefficient e₃₁,f, which is the charge on its faces for a stretch in the plane, is up to 0.13 C/m² in size, with the film's normal along a. With that normal, e₃₁,f is −0.13 C/m² for a stretch along (x, y, z) = (0.00, 1.00, 0.00), against −0.02 for one across that. Of the −0.13, 0.00 comes from the electrons with the atoms held, and −0.13 from the atoms' shifts, to which the vibration at 351 cm⁻¹ (74% Mg and 23% O, by kinetic energy) gives −0.35. The harvesting figure e₃₁,f²/ε is up to 0.28 GPa, with the normal along a, where the film's relative permittivity is 7.1.", "In size, the largest longitudinal d is 1.2 pC/N, along a. The largest voltage coefficient g of a plate with electrodes on its faces, which is d over the free crystal's permittivity, both along its normal, is 18.6 mV m/N, along a. The largest shear coefficient of any cut is 2.4 pC/N in size, with the field along the lattice's [1 −1 0], and the shear in a plane that contains the field. The crystal isn't polar, so an equal pressure on all sides gives no polarisation.", "No total e here reaches 0.1 C/m², and two programs' values can differ by 0.02 C/m², so e and the figures that follow from it are rough."]}, "run_times": {"this_property": ["r²SCAN DFPT Γ-point phonons, permittivity and Born charges with their ground state (21 atoms, 54 k-points, further k-points of its own for the field's response): 49 s on 16 vCPUs (AMD EPYC).", "r²SCAN single point with Berry-phase polarisation, 5 runs (21 atoms, 63 k-points): 15 to 22 s each on 4 vCPUs (AMD EPYC), summing to 90 s.", "Together these used 19 vCPU-minutes."]}}